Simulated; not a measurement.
{"formula": "Ga2Te2Se", "space_group": "Cc", "property": "Seebeck coefficient against doping and temperature", "of": {"carriers": "holes"}, "method": {"name": "Boltzmann equation at a constant relaxation time, on HSE06's bands with spin–orbit coupling, as our own script fitted them to its levels and r²SCAN's", "program": "The DFT code and BoltzTraP2 26.3.1", "known_error": "In our only tests with gaps over 1 eV in r²SCAN, on three oxides and TiCoSb, whose gaps reach 2.2 eV, it fell short of all 14 measured coefficients, typically by a third."}, "notes": ["BoltzTraP2 interpolated the bands from 375 k-points that symmetry leaves distinct, and misses further points near the edges by about 3 meV.", "Each mass is that of one parabolic band with as many holes and the same conductivity or Seebeck coefficient.", "The values without an axis are for grains of all orientations side by side. In so low a symmetry the axes are the conductivity's principal ones, which are found anew at each doping and temperature.", "While one sign of carrier conducts, the coefficient depends on how the relaxation time changes with energy, and not on its length. The second set of values has scattering in proportion to the density of states, which in doped crystals missed measurements by more, nearly always falling short, and sometimes had the wrong sign.", "Doping only moves the Fermi level in the static crystal's bands, which is crude at 10²¹ per cm³. Phonon drag and polarons are left out, and whether the crystal can be so doped or so heated isn't calculated.", "The remaining notes are on the crystal's structure and ground state.", "The gap in r²SCAN+rVV10 is typically 20 to 30% too narrow, by our tests.", "With spin–orbit coupling a gap in r²SCAN+rVV10 is usually too narrow, so it needn't be nearer the real one than the gap without."], "caution": "Some of these results are doubtful; see the notes after them.", "values": {"net_doping_per_cm3": [1e+18, 1e+19, 1e+20, 1e+21], "seebeck_coefficient_microvolt_per_K": {"300 K": [399, 216, 98, 36], "600 K": [538, 344, 181, 68], "900 K": [619, 423, 240, 96]}, "seebeck_coefficient_with_scattering_by_density_of_states_microvolt_per_K": {"300 K": [313, 132, 33, 11], "600 K": [432, 240, 89, 21], "900 K": [509, 314, 141, 33]}, "seebeck_coefficient_by_axis_microvolt_per_K": {"best conducting": {"300 K": [391, 207, 86, 35], "600 K": [521, 328, 168, 66], "900 K": [605, 409, 230, 92]}, "second": {"300 K": [387, 205, 117, 37], "600 K": [530, 337, 199, 71], "900 K": [639, 442, 253, 99]}, "third": {"300 K": [436, 252, 95, 35], "600 K": [570, 375, 179, 69], "900 K": [616, 420, 239, 97]}}, "conductivity_over_relaxation_time_1e18_per_ohm_m_s": {"300 K": [0.053, 0.49, 3.6, 28], "600 K": [0.039, 0.38, 3.4, 27], "900 K": [0.033, 0.33, 3.1, 25]}, "conductivity_over_relaxation_time_by_axis_1e18_per_ohm_m_s": {"best conducting": {"300 K": [0.075, 0.68, 4.4, 31], "600 K": [0.05, 0.48, 4.0, 30], "900 K": [0.04, 0.39, 3.6, 27]}, "second": {"300 K": [0.05, 0.45, 3.3, 30], "600 K": [0.034, 0.33, 3.3, 29], "900 K": [0.032, 0.32, 3.1, 27]}, "third": {"300 K": [0.033, 0.33, 3.0, 24], "600 K": [0.033, 0.33, 2.8, 23], "900 K": [0.029, 0.28, 2.6, 21]}}, "undoped_seebeck_coefficient_microvolt_per_K": {"900 K": -309}, "undoped_seebeck_coefficient_with_scattering_by_density_of_states_microvolt_per_K": {"900 K": -286}, "undoped_seebeck_coefficient_by_axis_microvolt_per_K": {"best conducting": {"900 K": -600}, "second": {"900 K": -307}, "third": {"900 K": 251}}, "undoped_conductivity_over_relaxation_time_1e18_per_ohm_m_s": {"900 K": 0.00013}, "undoped_conductivity_over_relaxation_time_by_axis_1e18_per_ohm_m_s": {"best conducting": {"900 K": 0.00016}, "second": {"900 K": 0.00014}, "third": {"900 K": 8.2e-05}}, "undoped_carriers_of_each_sign_per_cm3": {"900 K": 1400000000000000.0}, "fermi_level_below_the_valence_band_top_eV": {"300 K": [-0.05, 0.01, 0.12, 0.36], "600 K": [-0.18, -0.06, 0.09, 0.35], "900 K": [-0.34, -0.16, 0.04, 0.33]}, "conductivity_mass_in_electron_masses": {"300 K": [0.54, 0.58, 0.79, 1.0], "600 K": [0.72, 0.74, 0.83, 1.0], "900 K": [0.85, 0.85, 0.9, 1.1]}, "seebeck_mass_in_electron_masses": {"300 K": [0.48, 0.51, 0.76, 1.2], "600 K": [0.7, 0.72, 0.88, 1.2], "900 K": [0.88, 0.89, 0.97, 1.1]}, "highest_power_factor_over_relaxation_time_1e10_W_per_m_K2_s": {"300 K": 4.5, "600 K": 15, "900 K": 25}, "doping_at_that_power_factor_per_cm3": {"300 K": 4e+20, "600 K": 5e+20, "900 K": 5e+20}, "seebeck_coefficient_at_that_power_factor_microvolt_per_K": {"300 K": 62, "600 K": 103, "900 K": 133}, "with_a_coefficient_of_at_least_100_microvolt_per_K": {"highest_power_factor_over_relaxation_time_1e10_W_per_m_K2_s": {"300 K": 3.4}, "doping_at_that_power_factor_per_cm3": {"300 K": 9e+19}, "seebeck_coefficient_at_that_power_factor_microvolt_per_K": {"300 K": 100}}, "gap_of_these_bands_eV": 1.71}, "structure": {"cell": {"a": 12.297, "b": 7.06, "c": 7.907, "beta": 120.76}, "sites": [["Ga", "4a", 0, 0.057, 0], ["Ga", "4a", 0.1551, 0.3948, 0.4973], ["Te", "4a", 0.0133, 0.4159, 0.1093], ["Te", "4a", 0.3562, 0.3877, 0.1137], ["Se", "4a", 0.1992, 0.0888, 0.6331]], "relaxed_in": "r²SCAN+rVV10", "starting_structure": "a calculated one from the Open Quantum Materials Database"}, "ground_state": {"method": "r²SCAN+rVV10", "program": "dft", "energy_above_hull_meV_per_atom": 15, "magnetic_order": "none"}, "notes_on_the_results": {"notes": ["The bands are r²SCAN's, corrected by a fit to HSE06's own levels at 37 k-points. Near the edges the fit misses a point that is left out of it by about 2 meV, on average.", "The bands have a gap of 1.71 eV, against a gap of 1.32 eV in r²SCAN with spin–orbit coupling.", "Within 0.3 eV of their top, the valence bands have maxima at Γ (one valley) and at Γ (one valley, 0.16 eV lower).", "The undoped values hang on the gap, and the coefficient above all on the assumption that electrons and holes have the same relaxation time. At 900 K they hold only for a perfect crystal, since a real one's defects can outnumber so few carriers. At 900 K the coefficient can be tens of μV/K off, since the sums count no state over 18 kT from the Fermi level. At 300 and 600 K the gap is too wide for the sums to give them.", "The highest power factor is sought among the dopings of 10¹⁷ to 10²¹ per cm³ that give the coefficient the carriers' own sign, and leave the Fermi level within 0.5 eV of the gap. At 300 K its coefficient is under 100 μV/K in size, so the carriers' own conduction of heat would leave a poor thermoelectric."]}, "run_times": {"this_property": ["r²SCAN single point, 2 runs (10 atoms): 23 s (36 k-points) and 35 s (135 k-points) on 4 vCPUs (AMD EPYC).", "r²SCAN single point with band energies (10 atoms, 36 k-points, bands at 75 k-points): 13 s on 16 vCPUs (AMD EPYC).", "r²SCAN single point with band energies, 2 runs (10 atoms, 36 k-points): 17 s (bands at 15 k-points) and 18 s (bands at 22 k-points) on 4 vCPUs (AMD EPYC).", "r²SCAN+SOC single point with band energies, 9 runs (10 atoms, 36 k-points): from 12 s (bands at 7 k-points) to 55 s (bands at 40 k-points) on 16 vCPUs, summing to 4.7 min.", "Gaussian-process model of a hybrid's correction to the bands, 3 runs: 2 to 3 s each on 4 vCPUs (AMD EPYC), summing to 7 s.", "HSE06+SOC single point with band energies, 3 runs (10 atoms, 16 k-points, light settings): from 3.2 min (bands at 9 k-points) to 5.7 min (bands at 12 k-points) on 16 vCPUs (Intel Xeon), summing to 13 min.", "BoltzTraP2, band interpolation and Boltzmann transport (10 atoms, 16 bands, 375 irreducible k-points): 18 s on 4 vCPUs (AMD EPYC).", "BoltzTraP2, band interpolation and search for valleys (10 atoms, 16 bands, 375 irreducible k-points): 14 s on 4 vCPUs (AMD EPYC).", "Together these used 4.9 vCPU-hours."]}}